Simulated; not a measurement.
{"film": "amorphous In–Ga–Zn oxide (In:Ga:Zn = 1:2:1)", "defect": "one added O", "series": "Added O atoms in amorphous In–Ga–Zn oxide (In:Ga:Zn = 1:2:1), from site to site", "method": "Plane-wave PAW DFT in our DFT code, at the one k-point (¼, ¼, ¼) and at the film's own fixed lattice. r²SCAN found the structures, with the middle of a smooth cutoff at 330 eV in the searches and then at 540 eV. HSE06, DD-PBE0 and HISS are single points at those structures, at 510 eV. DD-PBE0 has 1/ε∞ = 0.287 of exact exchange, by the film's calculated ε∞, and HISS is a double range-separated hybrid. An even number of electrons was relaxed without spin, and then tested for a lower magnetic state in r²SCAN, but in the hybrids only at a peroxide's saddles with a narrow gap. \"HSE06, relaxed\" is no single point, but has each structure converged again in HSE06. At each charge DFT relaxed starting structures about the site. Where a first round of those gave a form of the wanted sort, with an even number of electrons, a learned potential proposed more. The lowest form of that sort was taken, which needn't be the lowest in the cell. Where hops were searched, it then settled, step by step, into any lower minimum that it reaches with its charge kept, either over less than 0.2 eV or, if that minimum is no hop away, by a way no higher than its lowest hop. The film wasn't annealed about it. At −2 the added O is an oxide ion like the rest, and is taken to be the one that is left over when all O are matched to the perfect film's sites by the least movement. At 0 two O are bonded, as a peroxide. The first starts lay within about 3.5 Å of the chosen O, and were followed wherever they relaxed to. The charge −1, which has one hole within 4.2 Å of the added O, was searched from their forms. A single hole counts as trapped if two atoms have at least 0.45 of its spin in r²SCAN, by Hirshfeld's moments. r²SCAN tends to spread a hole, and to distort the film too little about it. It may find none where a hybrid would, and the hybrids' single points may bind one too weakly. That, or a missed form, would make the correlation energy U too low. So a hole was also relaxed in HSE06 directly, with the metals pushed back from one O near the defect, and the spin set there. It began from r²SCAN's lowest minimum, or from the form with no hole, and r²SCAN's starts may include its result. In \"HSE06, relaxed\", levels and comparisons between sites take the lower of the two forms, unless that hole went over 4.2 Å away. Where it's over 0.1 eV the lower, those comparisons leave out the other methods' values that involve this charge, as a film's means always do. They leave out those values in every method where HSE06's hole didn't stay at the defect, and r²SCAN's lies over 0.2 eV above one that spread or went elsewhere. A formation energy has the Fermi level at the same method's conduction edge, counts O from ½O₂ at rest, and has Kumagai and Oba's correction for a charge's images. A level (q/q′) is the Fermi level at which those charges' lowest forms tie. Unless they say otherwise, levels are counted from the same method's conduction edge in the perfect cell, with its atoms at rest, so a positive one is in the band. The valence edge is that cell's highest filled level, and a level under it means that the holes would rather be in the band. Two charges' forms may lie at different places, and what is calculated from both then includes the energy of that move. The edges are from a 2×2×2 mesh through Γ. Electrons that spread over more than a quarter of the atoms are the band's, and give no value. Atoms' charges and spins, lengths and harmonic wavenumbers are r²SCAN's, the last with all but the defect's own atoms held. A free energy adds the ideal gases, those atoms' modes and an O₂'s spin states, less the chosen O's three modes for each O of the film that those atoms include or replace, and no other change in the film's vibrations or edges. To see whether the glass itself had relaxed, each of r²SCAN's forms was undone and relaxed, which can miss a gain. A form one hop away wasn't, and may include one. It's the end of a hop that was recorded, and others may end lower. In, Ga and Zn count as bonded to O, F or N within 2.65, 2.35 and 2.5 Å, and to Cl within 0.35 more. Two anions are bonded within 2.1 Å, or 2.3 with Cl. A metal's count of O leaves out an added O₂. Its bond to O is broken or made if it passes that length by 0.15 Å on both sides. Coordinates are in Å from the middle of the defect's anions, or from the O that has most of a lone hole, as are a form's distances to the chosen site and to other forms. The film's change leaves out any atom that is added or taken out, with its bonds.", "film's_making": "The film is modelled by 8 cubic, periodic and stoichiometric cells of 171 atoms, with no surface and no hydrogen of their own. A learned potential cooled each from a melt, at 10 K/ps from 1,900 to 700 K, at no pressure. r²SCAN relaxed the cells to zero pressure, though a cube keeps a shear stress of about 1 GPa, and aged them: it put a vacancy (neutral, and +2) or a proton at each O, or a hydride beside each metal atom, relaxed, undid that and relaxed again, and kept any form that was over 0.04 eV lower with no O–O or metal–metal bond. A wider search can still find lower ones. A sputtered or ALD film isn't made so, and its structure may differ.", "known_errors": "At 30 sites of ten such defects in three compositions, r²SCAN's search was repeated with up to twice the starts and other random shakes. Of their 55 forms, 51 kept their energy within 0.05 eV. The other four differed by 0.3 to 0.5 eV (20 to 35% of r²SCAN's mean gap), two each way, so a search can miss a lower form. In cells four times as large, relaxed again in r²SCAN at the lower cutoff and with no new search, 55 formation energies moved by 0.13 eV, and 39 levels by 0.12 (root mean squares; both about 9% of that gap). Those of charged added O, of two holes and of two trapped electrons moved by up to 0.5. At the same structures, 16 r²SCAN levels differed in VASP by 0.04 eV, and 47 formation energies by 0.08 (root mean squares; 3 and 6% of that gap). From each method's conduction edge, 27 two-electron levels of added O, and of N, F or Cl in an O's place, lay on average 0.60 eV higher in r²SCAN than in the RPA with G₀W₀'s edge, and 0.42 higher in HSE06 (20 and 14% of G₀W₀'s gap). DD-PBE0's and HISS's differed from the RPA's by 2 and 4% of it (root mean squares).", "lab_check": "No energy or level of this defect in an amorphous film was compared with a measurement, so those and their trends with composition are unchecked. We found no sound measured energy of a peroxide of In, Ga or Zn. In crystals, the enthalpies of making Li₂O₂, SrO₂ and BaO₂ from their metals' oxides and O₂ were compared with measured ones, at 298 K and with r²SCAN's harmonic modes. HSE06's were too high by 0.29 eV for each added O (a root mean square; 49% of their size), which misses our bar of 0.2 eV, DD-PBE0's by 49%, HISS's by 41% and r²SCAN's by 27%. HSE06's changes between metals were off by 17% of the measured changes, within our bar of 50%. HSE06's gap of amorphous InGaZnO₄ is 21% under measured ones, and DD-PBE0's and HISS's are 8 to 9% over.", "cell": {"atoms": "In18 Ga36 Zn18 O99", "side_Å": 12.83, "film's_density_g/cm³": 5.66}, "site": "cell 3, site 118, an O that was chosen at random, apart from its cell's others", "cell's_gap_eV": {"r²SCAN": 1.67, "HSE06": 2.81, "DD-PBE0": 3.88, "HISS": 3.77, "HSE06, relaxed": 2.84}, "calculated_static_permittivity_in_the_correction": 12.2, "charges": [{"charge": "0", "starting_structures": "42", "it_is": "a peroxide ion", "bonds": ["O–O at 1.482 Å"], "its_anions": [{"atom": "O", "its_metals_(and_how_many_O_each_has)": "Ga at 1.87 Å (4 O), Zn at 2.22 Å (4 O)", "Bader_charge_e": -0.73}, {"atom": "O", "its_metals_(and_how_many_O_each_has)": "Zn at 1.96 Å (4 O), In at 2.15 Å (5 O)", "Bader_charge_e": -0.69}], "from_the_chosen_site_Å": 0.54, "film's_change": {"furthest_move": "O by 0.82 Å", "move_over_0.5_Å": "1 O and 1 Zn", "bonds_broken": "1 Ga–O and 1 Zn–O", "bonds_made": "1 Zn–O"}, "atoms_within_3.5_Å_xyz": "O -0.19 -0.20 -0.69; O 0.19 0.20 0.69; Ga 1.47 0.10 -1.52; Zn -1.32 -0.38 1.79; In 1.15 2.11 0.73; Zn -2.39 -0.43 -0.76; O -2.51 1.35 -0.11; O -0.06 2.73 -1.02; O 2.46 1.43 -0.80; O 2.36 -1.44 -1.26; O -2.58 -1.49 0.83; O -0.20 -1.75 2.74; O 0.65 1.07 3.15; O 0.96 -0.01 -3.28; Ga -1.88 2.61 -1.24", "its_own_atoms'_wavenumbers_cm⁻¹": [882, 580, 532, 271, 256, 191], "formation_energy_eV": {"r²SCAN": 1.08, "HSE06": 1.23, "DD-PBE0": 1.19, "HISS": 1.03, "HSE06, relaxed": 1.21}, "to_add_for_a_free_energy_eV": {"against": "0.2 bar of O₂"}}, {"charge": "−1", "starting_structures": "15", "its_anions": [{"atom": "O", "its_metals_(and_how_many_O_each_has)": "Ga at 1.88 Å (4 O), Ga at 1.90 Å (4 O), Ga at 1.96 Å (5 O)", "Bader_charge_e": -1.27, "spin": 0.12}], "atoms_with_at_least_0.1_of_the_hole's_spin": [{"atom": "O", "its_metals_(and_how_many_O_each_has)": "Zn at 1.91 Å (4 O), In at 2.12 Å (5 O)", "Bader_charge_e": -0.84, "spin": 0.72, "is_the_defect's_own_atom": false}, {"atom": "O", "its_metals_(and_how_many_O_each_has)": "Ga at 1.88 Å (4 O), Ga at 1.90 Å (4 O), Ga at 1.96 Å (5 O)", "Bader_charge_e": -1.27, "spin": 0.12, "from_the_first_Å": 2.39, "is_the_defect's_own_atom": true}], "from_the_chosen_site_Å": 2.04, "film's_change": {"furthest_move": "O by 1.07 Å", "move_over_0.5_Å": "4 O, 1 Ga, 1 Zn and 1 In", "bonds_broken": "3 In–O, 2 Ga–O and 1 Zn–O", "bonds_made": "3 Zn–O"}, "atoms_within_3.5_Å_xyz": "O 0.00 0.00 0.00; Ga 1.88 -0.09 0.02; Ga -0.98 1.63 0.02; Ga -0.18 -1.00 -1.68; O 0.74 0.16 2.27; O 1.65 -0.36 -1.85; O -1.98 -1.22 -1.19; Zn -2.55 -0.74 0.57; O 0.40 2.69 0.52; O -2.38 1.12 1.04; O -1.50 2.03 -1.69; O 0.35 -2.76 -1.27; O 2.68 -1.63 0.46; Zn -0.86 -0.55 3.02; O 2.92 1.25 0.69; In 1.65 2.08 2.17", "formation_energy_eV": {"r²SCAN": 0.32, "HSE06": 0.39, "DD-PBE0": -0.11, "HISS": -0.3, "HSE06, relaxed": 0.36}, "of_which_the_images'_correction_in_r²SCAN_eV": 0.09, "the_hole_as_it_relaxed_in_HSE06_directly,_with_that_method's_lengths_and_spins": {"its_anions": [{"atom": "O", "its_metals_(and_how_many_O_each_has)": "Ga at 1.87 Å (4 O), Ga at 1.90 Å (4 O), Ga at 1.96 Å (5 O)", "spin": 0.08}], "atoms_with_at_least_0.1_of_the_hole's_spin": [{"atom": "O", "its_metals_(and_how_many_O_each_has)": "Zn at 1.93 Å (4 O), In at 2.13 Å (5 O)", "spin": 0.8, "is_the_defect's_own_atom": false}], "from_the_chosen_site_Å": 2.05, "from_the_other_charges'_forms_Å": {"0": 1.6, "−2": 0.3}, "film's_change": {"furthest_move": "O by 1.09 Å", "move_over_0.5_Å": "4 O, 1 Ga, 1 Zn and 1 In", "bonds_broken": "3 In–O, 2 Ga–O and 2 Zn–O", "bonds_made": "3 Zn–O"}, "formation_energy_eV": {"HSE06, relaxed": 0.36}}}, {"charge": "−2", "starting_structures": "39", "it_is": "an oxide ion", "its_anions": [{"atom": "O", "its_metals_(and_how_many_O_each_has)": "Ga at 1.89 Å (5 O), Ga at 1.89 Å (4 O), Ga at 1.96 Å (5 O), Zn at 2.22 Å (4 O)", "Bader_charge_e": -1.34}], "from_the_chosen_site_Å": 2.28, "film's_change": {"furthest_move": "O by 1.00 Å", "move_over_0.5_Å": "5 O, 2 Zn, 1 Ga and 1 In", "bonds_broken": "3 In–O, 1 Ga–O and 2 Zn–O", "bonds_made": "3 Zn–O"}, "atoms_within_3.5_Å_xyz": "O 0.00 0.00 0.00; Ga 0.04 -1.03 -1.58; Ga -0.83 1.69 0.15; Ga 1.90 -0.17 0.44; Zn -1.97 -0.79 0.66; O 1.87 -0.40 -1.58; O -1.80 -1.44 -1.14; O 1.23 -0.03 2.28; O -2.28 1.10 1.06; O 0.60 2.63 0.74; O -1.31 2.10 -1.57; O 0.59 -2.78 -1.12; Zn -0.39 -0.56 3.10; O -1.77 -1.65 2.31; O 2.92 -1.69 0.58; O 3.12 1.22 0.82", "its_own_atoms'_wavenumbers_cm⁻¹": [647, 532, 363], "formation_energy_eV": {"r²SCAN": -0.82, "HSE06": -1.12, "DD-PBE0": -2.07, "HISS": -2.2, "HSE06, relaxed": -1.17}, "of_which_the_images'_correction_in_r²SCAN_eV": 0.41, "to_add_for_a_free_energy_eV": {"against": "0.2 bar of O₂"}}], "between_the_charges'_forms_in_r²SCAN_Å": {"0 and −1": 1.6, "0 and −2": 1.8, "−1 and −2": 0.3}, "levels_from_the_conduction_edge_eV": {"(0/−2)": {"r²SCAN": -0.95, "HSE06": -1.17, "DD-PBE0": -1.63, "HISS": -1.61, "HSE06, relaxed": -1.19}, "(0/−1)": {"r²SCAN": -0.76, "HSE06": -0.83, "DD-PBE0": -1.3, "HISS": -1.32, "HSE06, relaxed": -0.85}, "(−1/−2)": {"r²SCAN": -1.15, "HSE06": -1.52, "DD-PBE0": -1.96, "HISS": -1.91, "HSE06, relaxed": -1.54}}, "those_levels_over_the_valence_edge_eV": {"(0/−2)": {"r²SCAN": 0.72, "HSE06": 1.64, "DD-PBE0": 2.25, "HISS": 2.16, "HSE06, relaxed": 1.65}, "(0/−1)": {"r²SCAN": 0.92, "HSE06": 1.98, "DD-PBE0": 2.58, "HISS": 2.45, "HSE06, relaxed": 1.99}, "(−1/−2)": {"r²SCAN": 0.53, "HSE06": 1.29, "DD-PBE0": 1.92, "HISS": 1.86, "HSE06, relaxed": 1.31}}, "correlation_energy_U,_the_second_electron's_level_less_the_first's_eV": {"r²SCAN": -0.39, "HSE06": -0.68, "DD-PBE0": -0.66, "HISS": -0.58, "HSE06, relaxed": -0.69}, "stablest_of_these_charges_at_the_conduction_edge,_before_any_hop": {"r²SCAN": "−2", "HSE06": "−2", "DD-PBE0": "−2", "HISS": "−2", "HSE06, relaxed": "−2"}, "those_methods_agree_on_it": true, "notes": ["At charge −2, this is the form into which it settled while its hops were searched, 0.20 eV under the first search's lowest in r²SCAN.", "At charge −1, the film doesn't go back once the defect is undone, but in r²SCAN stays 0.10 eV over where it began.", "At charge −2, the film doesn't go back once the defect is undone, but in r²SCAN stays 0.10 eV over where it began."], "note_on_the_runs": "A run of rough relaxations has up to four, with the time of all and the steps of the longest.", "run_times": ["rough r²SCAN relaxations of a search, in our DFT code, 44 runs (171 to 172 atoms): 199 to 2,561 s each on 4 vCPUs (AMD EPYC, Intel Xeon).", "relaxations with a learned potential, and not DFT, 2 runs (172 atoms): 8 to 9 s each on one shared H100.", "r²SCAN relaxation and single point, in our DFT code, 7 runs (171 to 172 atoms): 223 to 876 s each on 8 vCPUs (AMD EPYC, Intel Xeon).", "single points in HSE06, DD-PBE0, HISS, with the search for lower states, in our DFT code, 4 runs (172 atoms): 39 to 133 s each on one H100.", "HSE06 relaxation and single point, in our DFT code, 6 runs (172 atoms): 22 to 53 s each on one H100.", "r²SCAN force constants by finite differences, in our DFT code, 4 runs (171 to 172 atoms): 244 to 1,117 s each on 8 vCPUs (AMD EPYC, Intel Xeon).", "the molecule O₂ in each method, in our DFT code (2 atoms): 88 s on one H200.", "single points in HSE06, DD-PBE0, HISS, with the search for lower states, in our DFT code (172 atoms): 690 s on 16 vCPUs (AMD EPYC).", "HSE06 relaxation and single point, in our DFT code (172 atoms): 499 s on 16 vCPUs (AMD EPYC).", "rough r²SCAN relaxations of a search, in our DFT code (171 atoms): 50 s on 8 vCPUs (AMD EPYC).", "r²SCAN relaxation and single point, in our DFT code (171 atoms): 15 s on one H200.", "single points in HSE06, DD-PBE0, HISS, with the search for lower states, in our DFT code (171 atoms): 42 s on one H200.", "HSE06 relaxation and single point, in our DFT code (171 atoms): 29 s on one H200.", "single points in r²SCAN, HSE06, DD-PBE0, HISS, with the search for lower states, in our DFT code (171 atoms): 118 s on one H200.", "single points in HSE06, with the search for lower states, in our DFT code (171 atoms): 37 s on one H200."]}